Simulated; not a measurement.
{"formula": "AsTe", "space_group": "Fm-3m", "property": "phonon-limited electrical resistivity", "method": {"name": "An attempt at harmonic phonons and their coupling to the electrons by linear response in r²SCAN, without spin–orbit coupling, and then at the Boltzmann equation, whose result our own script scales to the converged plasma energy", "program": "dft", "known_error": "In our tests, several metals that have been made had an imaginary phonon in PBEsol, and of the 48 that didn't, three had one in r²SCAN."}, "notes": ["The second relaxation and the linear response have no dispersion forces.", "The remaining notes are on the crystal's structure and ground state.", "A real form can lie above another if it is made at high pressure or temperature. DFT can also misrank two forms, as r²SCAN puts rutile above anatase, and hcp Co above bcc."], "caution": "Some of these results are doubtful; see the notes after them.", "structure": {"cell": {"a": 5.875}, "sites": [["As", "4a", 0, 0, 0], ["Te", "4b", 0.5, 0.5, 0.5]], "relaxed_in": "r²SCAN+rVV10", "starting_structure": "a calculated one from the Materials Project"}, "values": {"resistivity_300K_microohm_cm": null}, "ground_state": {"method": "r²SCAN+rVV10", "program": "dft", "energy_above_hull_meV_per_atom": 125, "magnetic_order": "none"}, "notes_on_the_results": {"notes": ["No value is given. In r²SCAN it has an imaginary harmonic phonon, of 4.0i meV at q = (0.2, 0.2, 0.2) in the reciprocal axes of the cell that is given. The crystal may distort, or be held by its atoms' own motion, or the functional may be wrong. A mode this small can also come from too few k-points. Over the two modes of that frequency, As has 65% of the atoms' mean square displacement and Te 35%. Of the mean square motion between As and its nearest neighbours (Te), 33% is along the bonds and the rest across them. The run stops at the first phonon past about 2.5i meV, so any that it hadn't reached may be more strongly imaginary. There were 3 runs, in which the phonons' mesh, the k-points and the Fermi surface's mesh stood for supercells of the following widths. At 13, 38 and 100 Å, some phonons came out imaginary between the calculated wavevectors, and λ was 1.60. At 17, 33 and 117 Å, some phonons came out imaginary between the calculated wavevectors. At 21, 42 and 117 Å, a calculated phonon was imaginary, at 4.0i meV. The last run that gave numbers is the one at 13, 38 and 100 Å.", "The run's numbers follow all the same. They may be far off.", "The DFT code relaxed the crystal again in r²SCAN, where its volume is 1.4% larger. Linear response gave its harmonic phonons and their coupling to the electrons, on a mesh that stands for a supercell 13 Å wide. The electrons' smearing of 0.4 eV, with which the phonons were calculated, can hide a weak charge-density wave. For the sums over the Fermi surface, the phonons and their coupling were interpolated onto a much denser mesh.", "By the Boltzmann equation, phonons give a perfect crystal 19.6 μΩ cm at 300 K.", "Carriers, in r²SCAN: a plasma energy of 11.22 eV, 0.48 states per eV per atom at the Fermi level, and a root mean square speed of 1.60 × 10⁶ m/s.", "Scattering: λ = 1.60, and λ_tr = 2.23 with each collision counted by how much it turns the current. Half of λ_tr comes from phonons under 8.7 meV. The lifetime, by Drude's formula, is 1.99 fs.", "In μΩ cm, the resistivity is 1207 λ_tr over the square of the plasma energy in eV, times 0.99 for how fully 300 K excites the phonons, and times 0.93 for the rest: the current favours the states that scatter least, and the bands change within kT of the Fermi level. With only the temperature and the phonons' excitation changed, as in Ziman's formula, it rises by 0.341% per K at 300 K, and falls to 4.3 μΩ cm at 77 K, where that formula errs high. Half of the resistivity at 77 K comes from phonons under 8.4 meV.", "The mean free path, weighted by the current, is 3.53 nm. A square wire 8 nm wide along an edge of the cubic cell would have 23.6 μΩ cm, if its walls scatter every electron diffusely. Wires in other directions may differ: in our two tests on cubic metals, they gave up to 7% more in NiAl, and about twice as much in ReO₃.", "By Drude's formula, the resistivity is scaled from the plasma energy on the Fermi surface's mesh to the converged one. The mean free path isn't scaled, and its change with the mesh isn't given. With an eighth of the points on the mesh for the Fermi surface, the resistivity comes out 3% lower, and the wire's differs by 12%. The full mesh's density of states is within 3% of the converged one. These numbers are from the run at 13, 38 and 100 Å. The usual correction of the interpolated phonons, from the Fermi surface's mesh, couldn't be had, so they are interpolated plainly, which can put λ a fifth or more off.", "Its λ is over 1.3, and one so large is often overstated. In our test, three compounds with one got about two to four times the λ that measurements give. The resistivity rises with λ.", "The remaining notes are on the crystal's structure and ground state.", "Another structure of this formula, one built by analogy with a form of SbTe, in space group P-3m1, whose strongest bonds, judged by their lengths, form layers, lies 88 meV per atom below the crystal."]}, "run_times": {"this_property": ["r²SCAN single point (2 atoms, 6×6×6 k-mesh): 4 s on 4 vCPUs (AMD EPYC).", "r²SCAN relaxation, 2 runs (2 atoms): 7 s (12×12×12 k-mesh, 4 steps) and 10 s (16×16×16 k-mesh, 3 steps) on 4 vCPUs (AMD EPYC).", "r²SCAN DFPT electron–phonon coupling with its ground state, Boltzmann resistivity and Eliashberg equations (2 atoms, 9×9×9 k-mesh, 3×3×3 q-mesh, 24×24×24 fine k- and q-mesh): 3.7 min on 16 vCPUs (AMD EPYC).", "r²SCAN DFPT electron–phonon coupling with its ground state, Boltzmann resistivity and Eliashberg equations, stopped early after an imaginary phonon, 2 runs (2 atoms): 55 s (10×10×10 k-mesh, 5×5×5 q-mesh) and 5.3 min (8×8×8 k-mesh, 4×4×4 q-mesh) on 16 vCPUs (AMD EPYC).", "Together these used 2.7 vCPU-hours."]}}